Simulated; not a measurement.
{"material": "amorphous SiO₂/largely crystalline HfO₂ with an oxide layer of 50% Sc and 50% Tc", "family": "dipole layers between amorphous silica and largely crystalline hafnia", "design": {"dopant": "Sc", "codopant": "Tc", "share": 50}, "added_cations_1e14_per_cm2": {"Sc": 3.63, "Tc": 3.63}, "method": "Learned potentials made this structure. NEP89 quenched the two films, and PET-MAD relaxed them, and then, with every mass set to 25 u, melted the middle of the stack at 5000 K, held it at 3200 K for 4.5 ps, cooled it to 1400 K in 9 ps and then to 100 K, and relaxed it. r²SCAN at 500 eV (PAW, Γ point, dipole correction) then relaxed it for up to 12 steps, towards 0.12 eV/Å. Atoms tagged 0 stayed where the potentials put them, and those tagged 2 moved as one body. The undoped stacks' and crystalline oxides' values were calculated beforehand in the DFT code, with the same PAW files. A threshold shift is the vacuum step of a blank, which is the same stack with a layer of HfO₂, less this stack's. In trials with Tc alone, no chain of bonds joined the silica to the hafnia in 8 of 11 cells. The shift of such a cell is that of two separate faces with the oxide between them, and not of a bonded gate stack.", "check_against_measurements": "This method missed its check: for six elements, differences between mean shifts were 0.32 V off, where 0.25 was allowed and predicting no change gives 0.44. That supports a large change's direction, and not its size. The other quantities are unchecked. Measured with Sc alone, in other stacks: −0.05 V for a whole film of its oxide, with fixed charge taken out (Adachi et al., ECS Transactions 11(4), 157, 2007). No measured shift was compared for Tc.", "limits": "There is no silicon channel, gate metal or fixed charge, and the layer was put at the interface by hand. The potentials have no explicit long-range electrostatics. PET-MAD's energies favour large dipoles more than r²SCAN's do, so it probably exaggerates differences between layers. The slab's free faces can set its gap. The melt's height is fixed by an assumed volume for each oxide, which the added thickness mostly repeats.", "note": "This is one small glass. Its step scatters from glass to glass by 0.6 to 1.2 V, depending on the layer, so only the mean of many is a prediction. A state's shares are as the DFT code divides it among the atoms, and another division would give other shares.", "zero_of_the_shifts": "The blank only adds HfO₂ to HfO₂, which should shift nothing, yet its vacuum step lies 0.26 ± 0.05 V from that of the stack with no layer, for an unknown cause. So the zero of these shifts is unsure by about that much, and those from the blank were mostly more negative than the measured ones. This layer's mean shift is negative from the blank and positive from the stack with no layer, so the calculation doesn't show which way it moves a threshold.", "threshold_shift_of_all_cells_V": {"mean": -0.241, "standard_error": 0.084, "cells": 105, "mean_from_the_stack_with_no_layer": 0.039}, "r2SCAN": {"vacuum_step_hafnia_less_silica_eV": -1.97, "slab_gap_eV": 1.262, "highest_filled_state_shares": {"Si": 0.03, "O": 0.96, "Hf": 0.0, "Sc": 0.01, "Tc": 0.0}, "lowest_empty_state_shares": {"Si": 0.0, "O": 0.49, "Hf": 0.02, "Sc": 0.01, "Tc": 0.48}, "threshold_shift_V": 0.723, "largest_force_left_eV_per_angstrom": 0.832, "dopants": {"Sc": {"effective_coordination_number": 4.93, "oxygen_bond_angstrom": 2.072, "share_of_its_oxygens_on_Si": 0.33, "share_of_its_oxygens_on_Hf": 0.48}, "Tc": {"effective_coordination_number": 3.93, "oxygen_bond_angstrom": 1.717, "share_of_its_oxygens_on_Si": 0.06, "share_of_its_oxygens_on_Hf": 0.25}}, "Si_O_Si_bridges": 44, "oxygens_on_one_Si": 8, "O_O_bonds": 0}, "structure_from_the_learned_potentials": {"cell_angstrom": [10.5, 10.5, 31.0], "elements": "Si O O O O O O Si O Si O O Si O Si Si O O O O O O O Si O Si Si Si O Si O O Si O Si O O O Si Si O O O O O O Si Si O O O O O O Si Si O O O O O Si Si O O O O Si O Si O Si Hf O O Hf O O Hf Hf Hf O O Hf O O Hf O O O O O O Hf Hf O O Hf O O O O O O O O Hf O O Hf O O Hf Hf O O Hf O O O O O O Hf O Hf O O O Hf O O O Hf Hf Hf Hf O O O O O Hf Hf O Sc O O O Sc Tc O O O Tc Sc O O O O O O Sc O O O Tc O O O O Tc", "tags": "1110101010101110100110010101011000111110100101100001110011010011010000012111122211122211212122121112111211122212212212112221211112122121212122221111111111111111111111111111", "positions_angstrom": [[8.308, 3.499, 11.823], [3.328, 10.324, 10.919], [0.635, 5.002, 13.8], [4.388, 4.452, 6.384], [2.813, 7.955, 11.878], [7.135, 4.186, 6.317], [1.644, 2.656, 12.358], [8.097, 5.47, 6.693], [7.16, 2.714, 12.6], [2.338, 1.19, 6.129], [5.918, 1.104, 10.112], [5.652, 2.505, 7.762], [5.614, 7.174, 9.901], [7.099, 6.53, 10.13], [10.292, 5.465, 12.508], [0.326, 8.301, 8.754], [8.663, 9.189, 12.387], [5.387, 7.601, 8.362], [7.51, 8.94, 7.295], [6.66, 0.228, 13.328], [5.804, 5.079, 15.546], [2.685, 3.723, 8.097], [7.8, 0.941, 7.886], [0.591, 3.086, 11.223], [9.202, 10.196, 5.74], [6.051, 1.724, 13.198], [0.176, 9.542, 6.071], [4.248, 7.233, 11.78], [9.549, 5.746, 5.992], [4.367, 1.088, 10.775], [10.202, 7.066, 12.278], [5.148, 8.707, 6.1], [6.307, 1.23, 8.533], [0.181, 9.492, 7.685], [2.187, 9.161, 10.995], [4.675, 6.567, 13.145], [9.718, 8.319, 9.966], [4.393, 6.221, 10.475], [7.363, 5.114, 9.403], [5.132, 10.328, 6.356], [8.755, 4.856, 12.604], [1.743, 5.409, 6.156], [5.978, 4.854, 8.598], [0.444, 4.728, 11.184], [0.517, 6.892, 7.963], [3.541, 2.074, 9.807], [4.997, 3.654, 15.414], [0.481, 6.482, 6.389], [0.49, 7.967, 5.604], [2.345, 2.781, 5.671], [3.814, 0.568, 5.811], [5.377, 8.29, 11.089], [1.757, 8.637, 9.512], [9.593, 2.532, 11.612], [2.765, 4.144, 6.526], [6.256, 7.944, 7.031], [7.705, 3.894, 10.368], [6.88, 8.22, 14.252], [8.501, 5.274, 8.268], [4.712, 1.623, 12.276], [6.557, 0.323, 5.694], [7.849, 10.387, 6.624], [7.639, 9.475, 13.628], [0.756, 9.485, 11.75], [1.267, 0.123, 5.499], [0.958, 2.516, 9.753], [5.297, 0.058, 7.982], [2.272, 2.344, 8.842], [1.971, 1.234, 7.712], [5.749, 4.013, 7.208], [7.004, 6.656, 6.413], [9.929, 8.514, 11.603], [9.992, 2.187, 25.066], [4.552, 3.922, 21.607], [6.678, 6.522, 19.49], [8.478, 7.41, 20.19], [7.416, 4.369, 18.534], [3.594, 3.936, 25.492], [2.151, 7.435, 23.971], [4.742, 5.684, 25.059], [3.116, 3.937, 20.215], [2.679, 7.669, 18.042], [1.903, 0.448, 21.833], [9.99, 5.686, 25.074], [5.992, 5.685, 23.474], [6.034, 0.434, 25.44], [0.536, 2.302, 21.407], [1.962, 9.16, 19.998], [8.842, 7.438, 25.501], [9.908, 3.993, 17.335], [8.845, 0.443, 25.5], [7.198, 0.39, 21.802], [8.843, 3.935, 25.496], [4.74, 9.182, 25.064], [0.534, 9.198, 21.403], [0.741, 9.18, 23.489], [7.012, 3.945, 21.73], [0.33, 5.637, 21.34], [9.845, 7.441, 21.739], [0.785, 3.938, 25.439], [4.564, 7.32, 21.66], [7.15, 7.436, 21.816], [1.94, 3.922, 21.874], [3.269, 9.183, 23.677], [6.955, 1.729, 19.592], [7.011, 9.278, 19.716], [3.036, 7.366, 20.24], [8.521, 2.188, 23.677], [0.785, 0.436, 25.439], [7.407, 7.437, 23.967], [9.931, 3.892, 21.606], [3.593, 7.434, 25.491], [9.992, 9.186, 25.076], [5.828, 5.68, 21.296], [8.52, 9.189, 23.69], [3.266, 5.685, 23.675], [5.722, 1.665, 18.004], [0.748, 2.186, 23.483], [4.433, 5.538, 19.631], [9.552, 9.128, 19.914], [0.74, 5.689, 23.487], [3.272, 2.184, 23.682], [6.034, 3.941, 25.439], [5.814, 2.269, 21.33], [3.594, 0.433, 25.495], [5.694, 9.147, 21.404], [8.457, 8.152, 17.289], [9.906, 0.568, 21.47], [4.532, 2.412, 19.545], [7.408, 0.438, 23.972], [1.844, 7.442, 21.855], [8.519, 5.688, 23.686], [6.033, 7.431, 25.435], [5.683, 8.933, 18.155], [7.405, 3.938, 23.967], [8.458, 0.357, 20.137], [4.74, 2.185, 25.071], [6.862, 10.295, 17.071], [5.994, 2.191, 23.489], [1.894, 5.627, 19.949], [0.784, 7.437, 25.449], [5.995, 9.181, 23.482], [2.156, 3.934, 23.966], [2.157, 0.434, 23.968], [3.5, 3.794, 14.87], [5.653, 5.502, 17.928], [5.686, 2.373, 14.648], [2.85, 10.079, 15.507], [1.887, 0.608, 17.84], [1.732, 3.416, 14.129], [2.541, 6.495, 16.772], [4.663, 0.417, 21.314], [5.131, 3.256, 17.019], [9.217, 0.302, 17.943], [1.498, 0.265, 16.224], [3.024, 0.458, 20.032], [7.837, 2.257, 17.065], [8.57, 10.098, 14.915], [1.918, 2.279, 19.901], [4.546, 0.108, 18.002], [4.495, 8.772, 19.722], [9.552, 5.869, 19.759], [5.476, 6.943, 14.836], [1.09, 1.749, 15.395], [0.931, 6.135, 16.503], [0.19, 9.595, 16.218], [8.632, 9.726, 16.704], [5.484, 7.319, 17.021], [3.263, 7.109, 15.341], [3.388, 5.107, 17.351], [9.456, 2.318, 19.512], [8.687, 3.25, 18.19]]}, "structure_after_r2SCAN": {"cell_angstrom": [10.5, 10.5, 31.0], "elements": "Si O O O O O O Si O Si O O Si O Si Si O O O O O O O Si O Si Si Si O Si O O Si O Si O O O Si Si O O O O O O Si Si O O O O O O Si Si O O O O O Si Si O O O O Si O Si O Si Hf O O Hf O O Hf Hf Hf O O Hf O O Hf O O O O O O Hf Hf O O Hf O O O O O O O O Hf O O Hf O O Hf Hf O O Hf O O O O O O Hf O Hf O O O Hf O O O Hf Hf Hf Hf O O O O O Hf Hf O Sc O O O Sc Tc O O O Tc Sc O O O O O O Sc O O O Tc O O O O Tc", "tags": "1110101010101110100110010101011000111110100101100001110011010011010000012111122211122211212122121112111211122212212212112221211112122121212122221111111111111111111111111111", "positions_angstrom": [[8.299, 3.491, 11.8], [3.336, 10.308, 10.902], [0.648, 5.009, 13.72], [4.388, 4.452, 6.384], [2.816, 7.959, 11.885], [7.135, 4.186, 6.317], [1.643, 2.663, 12.27], [8.097, 5.47, 6.693], [7.144, 2.722, 12.58], [2.338, 1.19, 6.129], [5.91, 1.108, 10.113], [5.652, 2.505, 7.762], [5.61, 7.161, 9.892], [7.087, 6.512, 10.145], [10.272, 5.467, 12.454], [0.326, 8.301, 8.754], [8.649, 9.192, 12.279], [5.387, 7.601, 8.362], [7.51, 8.94, 7.295], [6.764, 0.25, 13.393], [5.88, 5.099, 15.447], [2.685, 3.723, 8.097], [7.8, 0.941, 7.886], [0.557, 3.081, 11.165], [9.202, 10.196, 5.74], [6.076, 1.706, 13.201], [0.176, 9.542, 6.071], [4.24, 7.225, 11.758], [9.549, 5.746, 5.992], [4.367, 1.08, 10.779], [10.19, 7.068, 12.248], [5.148, 8.707, 6.1], [6.307, 1.23, 8.533], [0.181, 9.492, 7.685], [2.191, 9.153, 10.98], [4.685, 6.529, 13.105], [9.704, 8.307, 9.935], [4.371, 6.226, 10.452], [7.363, 5.11, 9.396], [5.132, 10.328, 6.356], [8.746, 4.845, 12.588], [1.743, 5.409, 6.156], [5.978, 4.854, 8.598], [0.392, 4.722, 11.124], [0.517, 6.892, 7.963], [3.516, 2.08, 9.845], [5.023, 3.722, 15.26], [0.481, 6.482, 6.389], [0.49, 7.967, 5.604], [2.345, 2.781, 5.671], [3.814, 0.568, 5.811], [5.382, 8.27, 11.095], [1.761, 8.611, 9.511], [9.579, 2.519, 11.602], [2.765, 4.144, 6.526], [6.256, 7.944, 7.031], [7.714, 3.882, 10.346], [6.937, 8.226, 14.207], [8.501, 5.274, 8.268], [4.73, 1.552, 12.304], [6.557, 0.323, 5.694], [7.849, 10.387, 6.624], [7.702, 9.452, 13.556], [0.753, 9.479, 11.719], [1.267, 0.123, 5.499], [0.923, 2.515, 9.703], [5.297, 0.058, 7.982], [2.272, 2.344, 8.842], [1.971, 1.234, 7.712], [5.749, 4.013, 7.208], [7.004, 6.656, 6.413], [9.938, 8.506, 11.55], [9.589, 2.178, 24.978], [4.144, 3.88, 21.502], [6.413, 6.427, 19.403], [8.133, 7.415, 20.165], [7.273, 4.214, 18.336], [3.191, 3.926, 25.404], [1.749, 7.425, 23.883], [4.34, 5.674, 24.97], [2.722, 3.924, 20.105], [2.535, 7.782, 17.868], [1.498, 0.419, 21.74], [9.587, 5.677, 24.986], [5.589, 5.676, 23.386], [5.631, 0.424, 25.352], [0.133, 2.308, 21.327], [1.522, 9.17, 19.86], [8.439, 7.428, 25.413], [9.66, 3.626, 17.073], [8.443, 0.434, 25.412], [6.782, 0.366, 21.757], [8.44, 3.925, 25.408], [4.338, 9.172, 24.976], [0.145, 9.197, 21.32], [0.339, 9.17, 23.401], [6.612, 3.939, 21.634], [0.0, 5.646, 21.228], [9.46, 7.446, 21.7], [0.382, 3.928, 25.351], [4.181, 7.329, 21.39], [6.735, 7.401, 21.742], [1.536, 3.943, 21.765], [2.867, 9.174, 23.589], [6.598, 1.753, 19.586], [6.653, 9.226, 19.722], [2.633, 7.438, 20.039], [8.118, 2.178, 23.589], [0.383, 0.427, 25.351], [7.004, 7.427, 23.879], [9.541, 3.904, 21.391], [3.191, 7.425, 25.403], [9.59, 9.176, 24.988], [5.469, 5.64, 21.166], [8.117, 9.179, 23.602], [2.863, 5.675, 23.587], [5.377, 1.832, 17.986], [0.346, 2.176, 23.395], [4.167, 5.371, 19.443], [9.154, 9.17, 19.808], [0.337, 5.68, 23.399], [2.87, 2.174, 23.594], [5.632, 3.932, 25.351], [5.394, 2.26, 21.294], [3.192, 0.423, 25.407], [5.267, 9.15, 21.326], [9.54, 7.92, 16.855], [9.487, 0.557, 21.479], [4.086, 2.294, 19.432], [7.005, 0.428, 23.884], [1.475, 7.455, 21.718], [8.116, 5.678, 23.598], [5.631, 7.422, 25.347], [5.455, 8.86, 18.087], [7.002, 3.928, 23.879], [8.035, 0.343, 20.185], [4.338, 2.175, 24.983], [7.336, 9.376, 17.112], [5.592, 2.182, 23.4], [1.599, 5.648, 19.825], [0.381, 7.427, 25.361], [5.592, 9.171, 23.394], [1.753, 3.925, 23.878], [1.754, 0.424, 23.88], [3.588, 3.897, 14.618], [5.438, 5.457, 17.787], [5.725, 2.379, 14.652], [3.326, 10.651, 15.126], [2.308, 0.617, 17.667], [1.788, 3.463, 13.995], [2.484, 6.755, 16.436], [4.257, 0.433, 21.292], [4.954, 3.407, 16.91], [9.715, 0.156, 17.487], [1.91, 0.452, 15.99], [2.607, 0.455, 20.001], [7.499, 1.876, 17.067], [8.811, 9.924, 14.809], [1.511, 2.27, 19.818], [4.976, 0.078, 17.335], [4.086, 9.0, 19.542], [9.299, 5.98, 19.631], [5.515, 6.973, 14.752], [1.199, 1.946, 15.401], [0.91, 6.429, 15.999], [0.853, 9.642, 15.752], [8.978, 9.465, 16.537], [5.355, 7.274, 16.938], [3.338, 7.535, 15.156], [3.255, 5.308, 16.953], [9.155, 2.111, 19.379], [8.44, 3.003, 18.011]]}, "run_times": ["melt and quench of 2 cells with the learned potential PET-MAD, 64 runs (172 atoms): 2,296 to 7,483 s each on 4 vCPUs (AMD EPYC, Intel Xeon).", "r²SCAN relaxation, 128 runs (172 atoms): 174 to 1,281 s each on 16 vCPUs (AMD EPYC, Intel Xeon).", "HSE06 single point, 4 runs (172 atoms): 741 to 2,002 s each on 16 vCPUs (AMD EPYC, Intel Xeon)."]}